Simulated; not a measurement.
{"film": "amorphous In–Ga–Zn oxide (In:Ga:Zn = 1:1:4)", "defect": "one added H", "method": "Plane-wave PAW DFT in VASP 6.6.1, with the potentials In_d, Ga_d_GW, Zn, O and H, at 450 eV, in a periodic amorphous cell of about 72 metal atoms, made self-consistent at the one k-point (¼, ¼, ¼). Each run begins with a rough one in PBEsol, which in a charged cell gives a BRMIX warning, as it starts from neutral atoms. Every run is a single point at a structure that r²SCAN relaxed in our DFT code, in a cell that a learned potential had quenched. A defect's structure is a minimum from a search about one site. It needn't be the lowest there, nor its charge the stable one. The cell has one defect for about 100 O, and a uniform background cancels any charge. Its O are matched to the perfect film's by the least movement, which also names any vacant site, and a distance from the defect is from the nearest of that site and its H. r²SCAN and LAK are meta-GGAs, and HSE06 is a screened hybrid. A shift is a core electron's binding energy, as XPS sees it, less its element's mean in the perfect cell. An initial-state shift has no hole, and is that of the depth of r²SCAN's 1s level, for the metals too. A shift with the hole comes from the cost in total energy of taking an electron from one atom's O 1s, In 3d, Ga 2p or Zn 2p shell and out of the cell, while the valence electrons relax, without spin, and the atoms and the other core electrons are held. That cost less the 1s level's depth is set against its mean over eight O, or two atoms of that metal, drawn at random from the perfect cell, and the difference is added to the initial-state shift. A defect's cell is aligned with the perfect one on the levels of the half of the atoms that lie furthest from the defect. The atoms described are any hydroxyl's O, the nearest metal to any H on metal and, where electrons are trapped, the nearby metal or pair of metals whose spheres gain most s electrons in r²SCAN. Beside an H, those must also match the metals that hold the electrons in our DFT code. If that leaves no O or no metal, the most changed one is added, which is that within 4 Å whose 1s level the defect moves most, up or down. In, Ga and Zn count as bonded to O within 2.65, 2.35 and 2.5 Å, and to H within 2.45, 2.2 and 2.25, and H to O within 1.3.", "film's_making": "The film is modelled by 6 cubic, periodic and stoichiometric cells of 156 atoms, with no surface and no hydrogen of their own. A learned potential cooled each from a melt, at 10 K/ps from 1,900 to 700 K, at no pressure. 2 more of this film's cells were dropped for beginning to crystallise. r²SCAN relaxed the cells to zero pressure, though a cube keeps a shear stress of about 1 GPa, and aged them: it put a vacancy (neutral, and +2) or a proton at each O, or a hydride beside each metal atom, relaxed, undid that and relaxed again, and kept any form that was over 0.04 eV lower with no O–O or metal–metal bond. A wider search can still find lower ones. A sputtered or ALD film isn't made so, and its structure may differ.", "known_errors": "An initial-state shift can have the wrong sign beside a defect: in our first 450 or so defects, r²SCAN's hole added 0.4 to 1.0 eV at a hydroxyl, and took 0.3 to 1.0 eV from a metal with trapped electrons, 0.2 ± 0.1 from a hydride's metal and 0.1 ± 0.2 from an O beside a vacancy. Beside a charged defect that was alone, with no free carriers, the shifts would be roughly 0.2 eV higher for each positive charge and lower for each negative one, which can be 100% of them, and that isn't added. The few drawn atoms leave the zero of the shifts with a hole unsure by about 0.04 eV, or 8% of a shift of 0.5 eV. In five defects' cells, a cutoff of 600 eV or four k-points moved r²SCAN's shifts by at most 0.01 eV, or 2% of their mean size. Between gases, such shifts were within about 5% of those of PySCF with all electrons, though each metal had only two or three gases. No larger cell was tried, and no second code has repeated a film.", "lab_check": "Against hydroxyls' measured O 1s shifts in eight crystalline hydroxides and oxyhydroxides, r²SCAN's were 14% (0.16 eV) off on average, mostly too small, which passes our bar of 25%. LAK's and HSE06's were 12% off. In amorphous InGaZnO₄, ZnGa₂O₄ and ZnAl₂O₄, seven separations of O 1s from a metal's line, less the same in that metal's own oxide, were 92% (0.23 eV) off in r²SCAN, which misses that bar, though the sources themselves scatter by 0.1 to 0.3 eV. The shifts of metal–metal bonds in GaSe and InSe had the right sign and were 33% too small, but are too few for a test. No shift at a vacancy or a hydride was checked.", "series": "XPS shifts: added H atoms in amorphous In–Ga–Zn oxide (In:Ga:Zn = 1:1:4)", "cell": {"name": "cell 5, site 79", "atoms_with_no_defect": "In12 Ga12 Zn48 O84", "side_Å": 12.55, "film's_density_g/cm³": 5.7}, "charge": "−1", "hydrogen_is": "H on metal", "atoms_within_4_Å_of_the_defect_or_described_below,_by_their_numbers_in_this_cell,_xyz_in_Å": "H 156: 0.00 0.00 0.00; Zn 31: 0.25 1.20 1.09; Zn 42: -0.71 -1.47 0.72; O 136: -1.88 -1.22 -1.21; Zn 52: -0.22 -1.30 -2.33; O 79: -1.50 -0.31 2.22; O 125: 0.63 2.64 -0.30; O 134: 0.39 -2.58 -0.84; O 109: 2.13 0.67 1.61; Zn 27: 0.30 2.00 -2.15; O 143: 1.22 -2.11 1.85; O 137: 0.63 0.27 -3.04; Ga 18: -2.69 0.39 -1.58; O 129: -1.68 1.82 -2.08; Zn 44: 2.01 -2.75 0.15; O 154: -0.52 2.11 2.70; Ga 14: 2.19 -0.84 2.68; Zn 59: -3.28 0.17 1.65; O 115: -1.47 -3.03 1.79; O 142: -3.75 0.79 -0.10; Zn 61: -1.15 3.67 -0.15; Zn 58: -0.52 0.32 3.90", "about_this_form": ["This form came from a search for H on metal, which usually isn't the lowest at this charge: in r²SCAN a hydroxyl beside a metal–metal bond is often lower."], "atoms": [{"line": "O 1s of atom 79", "is": "the most changed O within 4 Å", "neighbours_(and_how_many_O_each_metal_has)": "Zn at 1.93 Å (4 O), Zn at 2.04 Å (5 O), Zn at 2.05 Å (5 O), Zn at 2.14 Å (5 O)", "from_the_defect_Å": 2.7, "in_the_perfect_film": "Zn at 1.90 Å (5 O), Zn at 1.90 Å (4 O), Zn at 1.94 Å (4 O)", "moved_from_there_Å": 0.91, "initial-state_shift_in_r²SCAN_eV": -0.86, "of_which_the_change_from_the_perfect_film_eV": -0.24, "shift_with_the_hole_eV": {"r²SCAN": -1.17, "LAK": -1.23, "HSE06": -1.24}}, {"line": "Zn 2p of atom 31", "is": "the nearest metal to an H on metal", "neighbours": "O at 2.00, 2.02 and 2.03 Å; H at 1.64 Å; nearest metal Zn at 2.86 Å", "from_the_defect_Å": 1.64, "in_the_perfect_film": "O at 1.90, 1.97, 2.01 and 2.06 Å; nearest metal Zn at 3.04 Å", "moved_from_there_Å": 0.19, "initial-state_shift_in_r²SCAN_eV": 0.22, "of_which_the_change_from_the_perfect_film_eV": 0.31, "shift_with_the_hole_eV": {"r²SCAN": -0.06, "LAK": -0.1, "HSE06": -0.09}}], "other_atoms_within_4_Å": {"columns": "the atom (and its neighbours), its distance from the defect in Å, its initial-state shift in r²SCAN, and the change in that from the perfect film, in eV", "rows": ["Zn 42 (5 O and 1 H, was 5 O) 1.78 -0.15 0.17", "O 136 (GaZn3) 2.54 -0.13 -0.04", "Zn 52 (4 O, was 5 O) 2.68 0.26 0.14", "O 125 (InZn3) 2.73 0.07 -0.21", "O 134 (GaZn3) 2.74 0.07 -0.07", "O 109 (InGaZn) 2.75 0.13 -0.08", "Zn 27 (4 O) 2.95 0.00 0.04", "O 143 (GaZn3) 3.06 -0.06 0.08", "O 137 (Zn4) 3.11 0.27 0.05", "Ga 18 (4 O) 3.15 -0.21 0.06", "O 129 (InGaZn) 3.24 -0.03 0.05", "Zn 44 (4 O) 3.41 -0.17 0.02", "O 154 (Zn4) 3.47 -0.04 -0.24", "Ga 14 (4 O) 3.56 -0.03 -0.01", "Zn 59 (4 O) 3.68 -0.36 0.05", "O 115 (Zn4) 3.81 -0.46 -0.20", "O 142 (InGaZn) 3.84 -0.50 0.10", "Zn 61 (4 O) 3.84 -0.18 -0.04", "Zn 58 (5 O, was 4 O) 3.95 -0.41 -0.42"]}, "initial-state_shifts_in_r²SCAN_of_the_cell's_84_O": {"mean_change_from_the_perfect_film_of_the_11_within_4_Å_eV": -0.07, "greatest_eV": {"here": 0.83, "at_the_same_sites_in_the_perfect_film": 0.85}, "number_over_+0.8_eV": {"here": 2, "at_the_same_sites_in_the_perfect_film": 1}}, "rough_addition_to_the_shifts_beside_the_defect_if_it_were_alone,_with_no_background_or_free_carriers,_as_a_point_charge_in_the_film's_calculated_static_permittivity_eV": -0.22, "mean_seconds_for_one_hole_on_16_vCPUs,_with_the_last_two_starting_from_r²SCAN's_orbitals": {"the start in PBEsol": 250, "r²SCAN": 386, "LAK": 387, "HSE06": 2755}, "run_times": ["r²SCAN ground state, with core levels and field gradients, in VASP, 2 runs (156 to 157 atoms): 539 to 602 s each on 16 vCPUs (AMD EPYC).", "single points with a core hole in r²SCAN, then LAK, then HSE06, in VASP, 2 runs (157 atoms): 2,855 to 4,704 s each on 16 vCPUs (AMD EPYC, Intel Xeon).", "LAK ground state, with core levels and field gradients, in VASP (157 atoms): 642 s on 16 vCPUs (Intel Xeon).", "HSE06 ground state, with core levels and field gradients, in VASP (157 atoms): 2,521 s on 16 vCPUs (Intel Xeon)."]}